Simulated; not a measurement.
{"formula": "Tl3La2HoTe6", "space_group": "C2/m", "property": "relaxed structure and formation energy", "method": {"name": "r²SCAN+rVV10", "program": "Our DFT code, and our DFT code for spin–orbit coupling"}, "notes": ["A learned potential took the relaxation's first steps, and DFT finished it. No distortion of lower symmetry was looked for, except any that an order of spins or orbitals brings, so the crystal may be unstable against one.", "The values with spin–orbit coupling rest on a further run, with no atom moved. All the others leave it out. In our tests on six compounds, our DFT code and VASP differed by 0.01 eV per atom on average in the coupling's effect on the formation energy.", "The hull is built from a list of measured and predicted phases of these elements, in the same method. Most of those were relaxed by a learned potential and then loosely by DFT, which in a few left the potential's cell as it was.", "A label such as Tl1 counts that element's sites, in the structure's order.", "Our list of phases has no other structure of this formula, so none was compared.", "Ho is calculated as trivalent, with its 4f electrons held in the core, so their moment and levels are left out. Its PAW file is pslibrary's, regenerated with an added f projector that was set by agreement with VASP.", "Without spin–orbit coupling, a narrow gap in r²SCAN+rVV10 of a compound of Sb, Te, Hg or Tl can be too wide as well as too narrow.", "With spin–orbit coupling a gap in r²SCAN+rVV10 is usually too narrow, so it needn't be nearer the real one than the gap without."], "structure": {"cell": {"a": 7.886, "b": 13.649, "c": 8.467, "beta": 108.07}, "sites": [["Tl", "2a", 0, 0, 0], ["Tl", "4g", 0, 0.3298, 0], ["La", "4h", 0, 0.1661, 0.5], ["Ho", "2d", 0, 0.5, 0.5], ["Te", "4i", 0.2548, 0, 0.7243], ["Te", "8j", 0.2334, 0.3398, 0.7202]], "relaxed_in": "r²SCAN+rVV10", "before_relaxation": {"source": "a calculated one from the Alexandria database", "space_group": "C2/m", "cell": {"a": 7.955, "b": 13.772, "c": 8.572, "beta": 108.02}, "sites": [["Tl", "2a", 0, 0, 0], ["Tl", "4g", 0, 0.3306, 0], ["La", "4h", 0, 0.1662, 0.5], ["Ho", "2d", 0, 0.5, 0.5], ["Te", "4i", 0.2526, 0, 0.7205], ["Te", "8j", 0.233, 0.3394, 0.7174]]}}, "values": {"formation_energy_eV_per_atom": -1.284, "energy_above_hull_meV_per_atom": 5, "band_gap_eV": 1.04, "gap_is_direct": false, "least_direct_gap_eV": 1.53, "density_g_per_cm3": 6.98, "volume_Å3_per_atom": 36.1, "magnetic_order_without_4f_moments": "none", "formation_energy_with_spin_orbit_eV_per_atom": -1.246, "band_gap_with_spin_orbit_eV": 0.93, "least_direct_gap_with_spin_orbit_eV": 1.37, "dimensions_of_bonding": 3, "is_polar": false, "nearest_neighbours_Å": {"Ho–Te": 3.08, "La–Te": 3.21, "Tl–Te": 3.42}, "neighbours": {"Tl1": "6 Te (4 at 3.42 and 2 at 3.52 Å) [TlTe₆ octahedron, angles 79 to 101°]", "Tl2": "6 Te (2 at 3.42, 2 at 3.43 and 2 at 3.51 Å) [TlTe₆ octahedron, angles 79 to 99°]", "La": "6 Te (2 at 3.21, 2 at 3.22 and 2 at 3.23 Å) [LaTe₆ octahedron, angles 85 to 92°]", "Ho": "6 Te (4 at 3.08 and 2 at 3.10 Å) [HoTe₆ octahedron]", "Te1": "1 Ho at 3.10 Å, 2 La at 3.23 Å and 3 Tl (2 at 3.43 and 1 at 3.52 Å)", "Te2": "1 Ho at 3.08 Å, 2 La at 3.21 and 3.22 Å and 3 Tl (2 at 3.42 and 1 at 3.51 Å)"}, "lowest_mixture_of_other_formulas": [{"formula": "TlLaTe2", "space_group": "R-3m", "share_of_atoms": 0.667, "formation_energy_eV_per_atom": -1.321, "structure_is_by_analogy": true}, {"formula": "TlHoTe2", "space_group": "R-3m", "share_of_atoms": 0.333, "formation_energy_eV_per_atom": -1.223, "structure_is_from": "the Materials Project"}], "energy_above_that_mixture_meV_per_atom": 5}, "notes_on_the_results": {"notes": ["Through its 6 Te, each Tl shares edges with 6 Tl, 4 La and 2 Ho, and corners with 4 La and 2 Ho. Through its 6 Te, La shares edges with 6 Tl, 3 La and 3 Ho, and corners with 6 Tl. Through its 6 Te, Ho shares edges with 6 Tl and 6 La, and corners with 6 Tl.", "The formation energy is relative to hcp Tl, double hcp La, hcp Ho (with weak ferromagnetic 5d moments in r²SCAN+rVV10; another order or stacking of that metal may lie slightly lower) and trigonal Te.", "Formation energies here have false steps from one lanthanide to the next. The energy above the hull mostly cancels these steps. These calculations overstate the lanthanides' contraction. In our r²SCAN tests against measured cells, insulators' volumes were typically 2% too large with Pr or Nd and 1 to 2% too small with Dy to Tm, against 0.5% too large with Y, La or Lu.", "No moments survive from a start with parallel spins.", "The band gap is indirect, from the zone-boundary point k = (0, 0, 0.5) to a point near k = (0.65, 0, −0.49). The least direct gap lies at the zone-boundary point k = (0, 0, 0.5). Here k is in the reciprocal axes of the conventional cell.", "The earlier builds can't add it with PAW files that hold 4f electrons in the core. The two runs' gaps are 0.93 eV with the coupling and 1.03 eV without it, and the gap that is given adds that change to the ground state's own."], "on_the_method": {"known_error": "On compounds with a large volume per atom in our tests, it missed measured formation enthalpies by 0.06 eV per atom and volumes by 1.7% on average. Its competing phases and elements may have used any of our builds. Put on one zero, their energies agreed within 0.13 meV per atom in nine of ten, but about one magnetic run in fifty ended in another state."}}, "run_times": {"relaxation_and_ground_state": ["The learned potential PET-OMat, first guess at the structure, which DFT may not use (12 atoms): 9 s on 4 vCPUs (Intel Xeon).", "Our DFT code, r²SCAN+rVV10 single point (12 atoms, 3×3×3 k-mesh, spin-polarised): 43 s on 4 vCPUs (Intel Xeon).", "Our DFT code, r²SCAN+rVV10 relaxation, 2 runs (12 atoms): 8 s (100 k-points, 2 steps) and 17 s (3×3×3 k-mesh, 6 steps) on 16 vCPUs.", "Our DFT code, r²SCAN+rVV10 single point with band energies, 2 runs (12 atoms, 3×3×3 k-mesh): 8 s (bands at 81 k-points) and 20 s (bands at 54 k-points) on 16 vCPUs.", "Our DFT code, r²SCAN+rVV10 single point with band energies (12 atoms, 3×3×3 k-mesh, bands at 11 k-points): 23 s on 4 vCPUs (Intel Xeon).", "Our DFT code, r²SCAN+rVV10 single point with band energies (12 atoms, 16 k-points, bands at 11 k-points): 16 s on 4 vCPUs (Intel Xeon).", "Our DFT code, r²SCAN+rVV10+SOC single point with band energies (12 atoms, 16 k-points, bands at 11 k-points, with a search for the band edges over many further k-points): 5.7 min on 4 vCPUs (Intel Xeon).", "Together these used 43 vCPU-minutes."]}}